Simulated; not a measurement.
{"formula": "CsCoRhF6", "space_group": "Imma", "property": "Bader charges", "method": {"name": "r²SCAN+U (U = 2.3 eV on Co), with Bader's analysis of the density", "program": "our DFT code", "known_error": "In our tests on over 100 crystals, our DFT code's and VASP's mean charges of an element differed by 0.01 e in the median, and by about 0.3 e at most, in perchlorates, where our DFT code's match a calculation with all the electrons."}, "notes": ["Sites are numbered by element in the order of the structure's list, and are given only where an element's atoms differ by 0.05 e or more.", "A Bader charge is not an oxidation state: in a salt it's usually smaller, and in an alloy it also counts how the atoms share the space.", "Our own script averages the atoms' charges, and gives any maximum of the density on a bond between two like atoms of a non-metal or metalloid to those atoms.", "The remaining notes are on the crystal's structure and ground state.", "In our tests on five chlorides and bromides, the gap in r²SCAN with a U was up to 1.5 eV too narrow. We have tested no fluoride, whose gap may be several eV too narrow.", "r²SCAN+U can choose the wrong magnetic order, or give one to a crystal that really has none."], "structure": {"cell": {"a": 7.445, "b": 7.322, "c": 10.491}, "sites": [["Cs", "4e", 0, 0.25, 0.6157], ["Co", "4c", 0.25, 0.25, 0.25], ["Rh", "4a", 0, 0, 0], ["F", "4e", 0, 0.25, 0.3174], ["F", "4e", 0, 0.25, 0.9255], ["F", "16j", 0.1958, 0.0465, 0.1231]], "relaxed_in": "r²SCAN+U (U = 2.3 eV on Co)", "starting_structure": "a guess, made by putting other elements into another crystal's structure, and relaxing or resizing it with learned potentials"}, "values": {"mean_charges_e": {"Cs": 0.95, "Co": 1.57, "Rh": 1.68, "F": -0.7}, "charges_of_unlike_sites_e": {"F1": -0.79, "F2": -0.62, "F3": -0.7}, "mean_basin_volumes_Å3": {"Cs": 37.8, "Co": 9.0, "Rh": 12.1, "F": 14.0}}, "ground_state": {"method": "r²SCAN+U", "program": "our DFT code", "energy_above_hull_meV_per_atom": 0, "magnetic_order": "antiferromagnetic"}, "run_times": {"this_property": ["Our DFT code, r²SCAN+U single point with Bader charges (18 atoms, 5×5×5 k-mesh, spin-polarised): 15 s on 16 vCPUs (AMD EPYC)."]}}